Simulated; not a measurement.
{"formula": "Tl2SnS3", "space_group": "C2/m", "property": "relaxed structure and formation energy", "method": {"name": "r²SCAN+rVV10", "program": "our DFT code", "known_error": "On compounds with a large volume per atom in our tests, it missed measured formation enthalpies by 0.06 eV per atom and volumes by 1.7% on average. Its competing phases and elements may have used any of our builds. Put on one zero, their energies agreed within 0.13 meV per atom in nine of ten, but about one magnetic run in fifty ended in another state."}, "notes": ["The values with spin–orbit coupling rest on a further run, with no atom moved. All the others leave it out. In our tests on six compounds, our DFT code and VASP differed by 0.01 eV per atom on average in the coupling's effect on the formation energy.", "The hull is built from a list of measured and predicted phases of these elements, in the same method. Most of those were relaxed by a learned potential and then loosely by DFT, which in a few left the potential's cell as it was.", "Without spin–orbit coupling, which lowers free atoms of Tl, Pb, Bi and Po, the cohesive energy is too high.", "A label such as Tl1 counts that element's sites, in the structure's order.", "The formation energy is relative to hcp Tl, grey Sn and orthorhombic S₈.", "A real form can lie above another if it is made at high pressure or temperature. DFT can also misrank two forms, as r²SCAN puts rutile above anatase, and hcp Co above bcc.", "Without spin–orbit coupling, a narrow gap in r²SCAN+rVV10 of a compound of Sb, Te, Hg or Tl can be too wide as well as too narrow.", "With spin–orbit coupling a gap in r²SCAN+rVV10 is usually too narrow, so it needn't be nearer the real one than the gap without."], "caution": "Some of these results are doubtful; see the notes after them.", "values": {"formation_energy_eV_per_atom": -0.501, "energy_above_hull_meV_per_atom": 18, "cohesive_energy_eV_per_atom": 3.4, "band_gap_eV": 1.07, "gap_is_direct": false, "least_direct_gap_eV": 1.11, "density_g_per_cm3": 6.36, "volume_Å3_per_atom": 27.13, "magnetic_order": "none", "formation_energy_with_spin_orbit_eV_per_atom": -0.449, "band_gap_with_spin_orbit_eV": 0.84, "least_direct_gap_with_spin_orbit_eV": 1.08, "dimensions_of_bonding": 3, "is_polar": false, "nearest_neighbours_Å": {"Sn–S": 2.37, "Tl–S": 3.11}, "neighbours": {"Tl1": "8 S at 3.24 to 3.45 Å and 2 Tl at 3.68 and 3.73 Å [TlS₈ cube]", "Tl2": "6 S (2 at 3.11, 2 at 3.14 and 2 at 3.45 Å) [1 more S at 3.80 Å]", "Sn": "4 S (2 at 2.37 and 2 at 2.46 Å) [SnS₄ tetrahedron, angles 103 to 113°]", "S1": "2 Sn at 2.46 Å (103° apart) and 2 Tl at 3.45 Å", "S2": "1 Sn at 2.37 Å and 6 Tl (2 at 3.11, 2 at 3.29 and 2 at 3.45 Å)", "S3": "1 Sn at 2.37 Å and 6 Tl (2 at 3.14, 2 at 3.24 and 2 at 3.41 Å)"}, "shortest_distances_of_other_pairs_Å": {"Tl–Sn": 3.8, "Sn–Sn": 3.85}, "lowest_mixture_of_other_formulas": [{"formula": "Tl4SnS4", "space_group": "P2_1/c", "share_of_atoms": 0.5, "formation_energy_eV_per_atom": -0.499, "structure_is_from": "the Materials Project"}, {"formula": "Tl2Sn2S5", "space_group": "C2/c", "share_of_atoms": 0.5, "formation_energy_eV_per_atom": -0.51, "structure_is_from": "the Materials Project"}], "energy_above_that_mixture_meV_per_atom": 3}, "measured": ["Measured at an unlisted temperature: a = 23.052 Å, b = 3.837 Å, c = 7.386 Å and β = 94.04° (Monatshefte für Chemie 115, 1133, 1984; COD 1540278). The relaxed volume is 0.1% smaller. In the measured cell, the relaxed fractional coordinates put every atom within 0.09 Å of its measured place.", "Measured: band gap 1.44 eV (indirect).", "Measured: band gap 1.44 eV (monoclinic).", "Measured: density 6.34 g/cm³ (monoclinic).", "Measured: density 6.3 g/cm³ (monoclinic, calculated from lattice parameters, X-ray density).", "Measured: volume 27.15 Å³/atom (diffraction)."], "structure": {"cell": {"a": 22.97, "b": 3.851, "c": 7.376, "beta": 93.69}, "sites": [["Tl", "4i", 0.0076, 0, 0.2535], ["Tl", "4i", 0.1614, 0, 0.7854], ["Sn", "4i", 0.3496, 0, 0.7224], ["S", "4i", 0.2172, 0, 0.2815], ["S", "4i", 0.4099, 0, 0.4742], ["S", "4i", 0.4139, 0, 0.9874]], "relaxed_in": "r²SCAN+rVV10", "before_relaxation": {"source": "a measured one from the Crystallography Open Database", "space_group": "C2/m", "cell": {"a": 23.052, "b": 3.837, "c": 7.386, "beta": 94.04}, "sites": [["Tl", "4i", 0.0059, 0, 0.2525], ["Tl", "4i", 0.1636, 0, 0.7875], ["Sn", "4i", 0.3509, 0, 0.7188], ["S", "4i", 0.2141, 0, 0.288], ["S", "4i", 0.4106, 0, 0.472], ["S", "4i", 0.413, 0, 0.9884]]}}, "notes_on_the_results": {"notes": ["A learned potential took the relaxation's first steps, and DFT finished it. Its relaxation looked for no distortion of lower symmetry, except any that an order of spins or orbitals brings. A separate calculation of its harmonic phonons, in the same method, gave an imaginary mode. That may mean that the crystal would distort at 0 K. These values are for the structure as given.", "Through its 8 S, Tl1 shares faces with 5 Tl, edges with 8 Tl and 2 Sn, and corners with 4 Tl and 4 Sn. Through its 6 S, Tl2 shares faces with 3 Tl, edges with 4 Tl and 1 Sn, and corners with 4 Tl (Tl–S–Tl 177 to 179°) and 6 Sn. Through its 4 S, Sn shares edges with 3 Tl, and corners with 10 Tl and 2 Sn (Sn–S–Sn 103°).", "The crystal lies 18 meV per atom above another structure of this formula, one from our own calculations in space group Pnma. That structure has a formation energy of −0.519 eV per atom and 26.1 Å³ per atom, and is listed with 24 atoms in its primitive cell. On its own mesh of k-points, that structure's gap is 1.2 eV in r²SCAN+rVV10.", "The relaxed crystal is itself among the listed phases, one from the Materials Project, and the Materials Project or the COD lists a sample in its space group.", "No moments survive from a start with parallel spins.", "The band gap is indirect, from Γ to the zone-boundary point k = (0.5, 0.5, 0). The least direct gap lies at Γ. Here k is in the reciprocal axes of the conventional cell."]}, "run_times": {"relaxation_and_ground_state": ["Our DFT code, r²SCAN+rVV10 single point, 2 runs (12 atoms): 4 s (25 k-points) and 10 s (36 k-points, spin-polarised) on 4 vCPUs (AMD EPYC).", "Our DFT code, r²SCAN+rVV10 relaxation, 2 runs (12 atoms): 9 s (36 k-points, 11 steps) and 14 s (120 k-points, 2 steps) on 16 vCPUs.", "Our DFT code, r²SCAN+rVV10 single point with band energies (12 atoms, 36 k-points, bands at 75 k-points): 13 s on 16 vCPUs (AMD EPYC).", "Our DFT code, r²SCAN+rVV10 single point with band energies, 2 runs (12 atoms, 36 k-points): 6 s (bands at 15 k-points) and 7 s (bands at 20 k-points) on 4 vCPUs (AMD EPYC).", "Our DFT code, r²SCAN+rVV10+SOC single point with band energies, 2 runs (12 atoms, 25 k-points): 8 s (bands at 10 k-points) and 12 s (with a search for the band edges over many further k-points) on 16 vCPUs (Intel Xeon).", "Together these used 17 vCPU-minutes."]}}